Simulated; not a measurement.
{"material": "amorphous Al₀.₆B₀.₄O₁.₅ on SiGe", "family": "amorphous insulators on silicon, germanium and other cubic channels", "design": {"channel": "SiGe", "host": "Al", "guest": "B", "share": 0.4, "nitrogen": 0}, "what": "one cell of amorphous Al₀.₆B₀.₄O₁.₅", "formula": "Al30B20O75", "method": "Quenched from the melt with the learned potential PET-MAD, which also gave the vibrations, and relaxed with its cell in r²SCAN (our DFT code). The gap with vibrations is from one snapshot, so its difference from the gap at rest is noisy. A gap is at Γ. It passes over one filled level for every 20 anions, and up to as many empty ones that are spread over fewer than ten atoms. The optical permittivity is from r²SCAN in VASP.", "check_against_measurements": {"summary": "This method failed its check, against internal photoemission from one group on 12 channels and photoemission from seven groups on silicon. Between channels, a change in the insulator's conduction edge over the channel's valence edge was 0.68 eV off (root mean square), where 0.5 was allowed and predicting no change gives 0.70. A change of insulator was 0.69 eV off for electrons, against 0.64, and 0.87 for holes, against 0.92. Without silica, both were about twice as far off as predicting no change. Against internal photoemission, the conduction edges of insulators other than silica lay 0.5 eV too low on silicon, on average, and 0.5 eV too high on germanium. Barriers for holes were 0.7 eV too high on average, and Al₂O₃'s and HfO₂'s on silicon 0.9 to 2.3 eV too high. Nine of the alloy channels weren't compared, SiGe among them. The channel's gap, which the barrier for electrons subtracts, is unchecked, as are the density, the permittivity and the bonds.", "properties": {}}, "caveats": ["By our own rule, a cell is partly crystallised if its cations' strongest Bragg peak is over half a perfect crystal's. Glassy ones have 0.15 to 0.4 of it, and some lie between.", "The hybrid's gaps of these glasses can miss those of real films by about 2 eV either way. Silica's is 9.9 eV against a measured 8.9 (Afanas'ev and Stesmans, 2000)."], "quench_ps": 14.4, "partly_crystallised": false, "density_g_cm3": 2.555, "optical_permittivity_zz": 2.454, "gap_ev": {"r2scan": 5.074, "hse06": 6.236, "dielectric_dependent_pbe0": 8.613, "dielectric_dependent_pbe0_with_vibrations": 8.347}, "cations": {"Al": {"anions_around": 4.367, "median_bond_angstrom": 1.801}, "B": {"anions_around": 3.1, "median_bond_angstrom": 1.37}}, "largest_force_left_ev_angstrom": 0.025, "structure_from_learned_potential": {"lattice_angstrom": [[11.305, 0.0, 0.0], [0.0, 11.305, 0.0], [0.0, 0.0, 11.305]], "sites_fractional": [["Al", 0.7533, 0.7359, 0.2163], ["O", 0.2136, 0.1274, 0.2484], ["O", 0.0681, 0.7216, 0.8299], ["O", 0.2734, 0.3214, 0.4126], ["B", 0.9831, 0.6585, 0.566], ["Al", 0.2061, 0.1888, 0.3981], ["O", 0.242, 0.3596, 0.8862], ["B", 0.1598, 0.0195, 0.2002], ["B", 0.3361, 0.587, 0.4179], ["Al", 0.8643, 0.3672, 0.191], ["B", 0.2398, 0.5653, 0.0459], ["O", 0.6438, 0.9536, 0.6797], ["O", 0.8712, 0.054, 0.033], ["O", 0.6104, 0.0972, 0.1084], ["O", 0.1411, 0.3373, 0.6329], ["Al", 0.4347, 0.6675, 0.8774], ["Al", 0.3396, 0.1485, 0.1443], ["O", 0.3098, 0.559, 0.935], ["Al", 0.846, 0.6487, 0.7786], ["B", 0.3026, 0.4587, 0.8611], ["O", 0.2977, 0.7271, 0.773], ["B", 0.8006, 0.0198, 0.4948], ["O", 0.2774, 0.106, 0.5173], ["O", 0.0536, 0.2165, 0.4356], ["O", 0.8187, 0.8643, 0.172], ["O", 0.7013, 0.209, 0.9248], ["O", 0.1127, 0.5534, 0.0179], ["B", 0.9479, 0.688, 0.3473], ["O", 0.4619, 0.7868, 0.9843], ["O", 0.8752, 0.615, 0.9243], ["B", 0.7476, 0.3084, 0.982], ["O", 0.2771, 0.5445, 0.5148], ["O", 0.0967, 0.7177, 0.5743], ["Al", 0.3582, 0.9023, 0.2923], ["O", 0.3846, 0.4747, 0.7708], ["O", 0.788, 0.791, 0.7446], ["O", 0.4018, 0.7607, 0.232], ["O", 0.4681, 0.9212, 0.4144], ["O", 0.8636, 0.963, 0.5918], ["Al", 0.3584, 0.1602, 0.6441], ["B", 0.378, 0.4063, 0.1385], ["O", 0.712, 0.9675, 0.4409], ["O", 0.2605, 0.4514, 0.1153], ["B", 0.2789, 0.8516, 0.7601], ["Al", 0.1057, 0.4107, 0.0966], ["Al", 0.6092, 0.8585, 0.437], ["B", 0.9833, 0.9964, 0.5809], ["Al", 0.7184, 0.0659, 0.0021], ["Al", 0.9357, 0.9237, 0.1042], ["B", 0.3518, 0.0825, 0.8864], ["O", 0.6121, 0.7377, 0.5448], ["O", 0.6289, 0.1632, 0.6734], ["O", 0.0962, 0.2616, 0.045], ["O", 0.27, 0.6175, 0.3172], ["O", 0.8505, 0.2997, 0.0417], ["O", 0.5494, 0.5657, 0.9248], ["Al", 0.6458, 0.479, 0.8328], ["O", 0.8434, 0.1263, 0.4663], ["O", 0.7197, 0.4439, 0.2046], ["Al", 0.3566, 0.957, 0.5249], ["Al", 0.1789, 0.2168, 0.9116], ["O", 0.9149, 0.2123, 0.2238], ["O", 0.563, 0.3738, 0.7488], ["O", 0.9968, 0.4375, 0.1927], ["O", 0.0237, 0.0894, 0.6551], ["Al", 0.0105, 0.6637, 0.9698], ["Al", 0.9053, 0.2274, 0.374], ["O", 0.6409, 0.6637, 0.1244], ["Al", 0.5201, 0.7642, 0.1255], ["Al", 0.272, 0.3958, 0.5427], ["O", 0.0419, 0.7614, 0.3307], ["O", 0.0538, 0.9498, 0.5021], ["O", 0.6767, 0.5013, 0.4108], ["O", 0.4305, 0.035, 0.2044], ["B", 0.4507, 0.3859, 0.7191], ["O", 0.0172, 0.8205, 0.0175], ["B", 0.9716, 0.0803, 0.7881], ["O", 0.9978, 0.406, 0.7784], ["Al", 0.5395, 0.8899, 0.8843], ["Al", 0.074, 0.8695, 0.8783], ["O", 0.468, 0.4833, 0.1382], ["B", 0.5839, 0.0545, 0.6556], ["B", 0.7344, 0.4408, 0.3301], ["O", 0.2702, 0.6661, 0.1093], ["O", 0.0478, 0.1476, 0.8585], ["Al", 0.1597, 0.6673, 0.7168], ["O", 0.2176, 0.9113, 0.8465], ["Al", 0.648, 0.7351, 0.6941], ["Al", 0.0299, 0.2311, 0.5877], ["O", 0.3054, 0.8998, 0.6567], ["Al", 0.5993, 0.629, 0.428], ["O", 0.8712, 0.6505, 0.2646], ["Al", 0.7324, 0.2195, 0.7668], ["O", 0.3017, 0.1453, 0.7916], ["O", 0.9446, 0.6081, 0.6658], ["O", 0.2926, 0.1224, 0.9918], ["O", 0.7024, 0.5899, 0.7382], ["Al", 0.9669, 0.1709, 0.0831], ["O", 0.2269, 0.9246, 0.2011], ["O", 0.447, 0.0146, 0.8822], ["Al", 0.6091, 0.5145, 0.0801], ["O", 0.7891, 0.3669, 0.7807], ["O", 0.8439, 0.1082, 0.7761], ["O", 0.4529, 0.5985, 0.4179], ["O", 0.1682, 0.5171, 0.7266], ["B", 0.3105, 0.676, 0.2211], ["O", 0.6831, 0.4113, 0.9782], ["O", 0.3874, 0.3174, 0.6345], ["O", 0.2628, 0.8746, 0.421], ["Al", 0.1202, 0.8217, 0.4478], ["O", 0.5273, 0.7678, 0.7836], ["O", 0.6862, 0.9511, 0.9013], ["Al", 0.7904, 0.9476, 0.7576], ["O", 0.5801, 0.8987, 0.1617], ["O", 0.0511, 0.031, 0.1479], ["O", 0.9019, 0.3078, 0.6193], ["O", 0.9629, 0.9531, 0.8093], ["B", 0.1004, 0.4223, 0.7167], ["O", 0.4678, 0.0531, 0.6129], ["B", 0.8965, 0.3657, 0.7235], ["B", 0.5459, 0.0118, 0.1591], ["O", 0.8266, 0.3628, 0.3567], ["O", 0.6463, 0.7472, 0.3332], ["O", 0.3875, 0.2893, 0.1532], ["O", 0.9227, 0.6521, 0.4644]]}, "structure_after_r2scan": {"lattice_angstrom": [[11.114, 0.079, -0.163], [0.079, 11.428, 0.145], [-0.163, 0.145, 11.392]], "sites_fractional": [["Al", 0.7522, 0.7373, 0.2157], ["O", 0.2147, 0.1237, 0.2512], ["O", 0.0659, 0.7245, 0.8351], ["O", 0.2734, 0.3179, 0.409], ["B", 0.9836, 0.6596, 0.5691], ["Al", 0.204, 0.1882, 0.3967], ["O", 0.2375, 0.3582, 0.8899], ["B", 0.1601, 0.0191, 0.2019], ["B", 0.3366, 0.5862, 0.4167], ["Al", 0.8669, 0.3662, 0.1898], ["B", 0.2452, 0.5603, 0.0439], ["O", 0.6471, 0.9521, 0.6726], ["O", 0.8686, 0.0568, 0.0329], ["O", 0.6085, 0.0947, 0.1038], ["O", 0.1445, 0.3404, 0.6299], ["Al", 0.4324, 0.6713, 0.8755], ["Al", 0.3402, 0.1463, 0.1458], ["O", 0.3114, 0.5529, 0.9328], ["Al", 0.8475, 0.651, 0.7816], ["B", 0.3034, 0.4527, 0.8631], ["O", 0.296, 0.7238, 0.776], ["B", 0.8006, 0.0204, 0.4946], ["O", 0.2733, 0.1056, 0.5185], ["O", 0.0516, 0.2163, 0.4378], ["O", 0.8194, 0.8614, 0.1663], ["O", 0.6973, 0.213, 0.9236], ["O", 0.1148, 0.5548, 0.0192], ["B", 0.9474, 0.6887, 0.3522], ["O", 0.4575, 0.7858, 0.981], ["O", 0.8752, 0.616, 0.9278], ["B", 0.7464, 0.3089, 0.9802], ["O", 0.2771, 0.5382, 0.5088], ["O", 0.0963, 0.7208, 0.5785], ["Al", 0.3583, 0.9008, 0.2942], ["O", 0.3865, 0.4597, 0.7755], ["O", 0.7903, 0.7939, 0.7487], ["O", 0.4008, 0.7617, 0.2325], ["O", 0.4682, 0.9203, 0.4173], ["O", 0.8651, 0.967, 0.5952], ["Al", 0.3563, 0.1573, 0.6455], ["B", 0.384, 0.3996, 0.1377], ["O", 0.7185, 0.9629, 0.4352], ["O", 0.2646, 0.4472, 0.1143], ["B", 0.2768, 0.848, 0.7562], ["Al", 0.107, 0.4097, 0.0945], ["Al", 0.6132, 0.8581, 0.4365], ["B", 0.9858, 0.0015, 0.5871], ["Al", 0.7142, 0.0678, 0.9968], ["Al", 0.9353, 0.9248, 0.1023], ["B", 0.3516, 0.0847, 0.8885], ["O", 0.6176, 0.7381, 0.544], ["O", 0.6145, 0.1591, 0.6827], ["O", 0.0954, 0.2607, 0.0491], ["O", 0.2701, 0.6165, 0.3128], ["O", 0.8507, 0.2981, 0.0428], ["O", 0.5506, 0.5698, 0.9209], ["Al", 0.6459, 0.4833, 0.8306], ["O", 0.8357, 0.1289, 0.4666], ["O", 0.7231, 0.4476, 0.1986], ["Al", 0.3537, 0.9562, 0.5246], ["Al", 0.1734, 0.2193, 0.916], ["O", 0.9149, 0.2113, 0.2265], ["O", 0.5706, 0.3704, 0.7484], ["O", 1.0, 0.4359, 0.1902], ["O", 0.0235, 0.0944, 0.6586], ["Al", 0.0107, 0.6679, 0.9746], ["Al", 0.9014, 0.2258, 0.3745], ["O", 0.6382, 0.6639, 0.1252], ["Al", 0.5147, 0.7637, 0.1235], ["Al", 0.2734, 0.3915, 0.536], ["O", 0.0359, 0.7688, 0.3403], ["O", 0.057, 0.9544, 0.5115], ["O", 0.6784, 0.505, 0.401], ["O", 0.4333, 0.0312, 0.2057], ["B", 0.4531, 0.3771, 0.7202], ["O", 0.0193, 0.8232, 0.0184], ["B", 0.9662, 0.0863, 0.79], ["O", 0.0036, 0.403, 0.7759], ["Al", 0.5386, 0.8892, 0.8877], ["Al", 0.0744, 0.8711, 0.8793], ["O", 0.475, 0.4742, 0.1339], ["B", 0.5795, 0.0505, 0.6571], ["B", 0.7369, 0.4445, 0.3237], ["O", 0.2821, 0.6593, 0.1046], ["O", 0.0432, 0.1513, 0.8609], ["Al", 0.1522, 0.6659, 0.7236], ["O", 0.2176, 0.909, 0.8396], ["Al", 0.6474, 0.7438, 0.6946], ["Al", 0.0318, 0.2344, 0.588], ["O", 0.3012, 0.8902, 0.6509], ["Al", 0.6035, 0.6319, 0.4282], ["O", 0.8725, 0.6503, 0.2671], ["Al", 0.721, 0.2277, 0.7657], ["O", 0.3012, 0.1464, 0.7914], ["O", 0.9473, 0.6136, 0.6712], ["O", 0.2925, 0.1229, 0.9923], ["O", 0.7016, 0.5952, 0.7384], ["Al", 0.9638, 0.1712, 0.0871], ["O", 0.2283, 0.925, 0.1973], ["O", 0.4472, 0.0145, 0.8878], ["Al", 0.6128, 0.5165, 0.0763], ["O", 0.793, 0.3667, 0.7801], ["O", 0.837, 0.1136, 0.773], ["O", 0.4546, 0.6031, 0.4228], ["O", 0.1705, 0.5177, 0.7251], ["B", 0.3128, 0.6747, 0.2187], ["O", 0.6843, 0.4134, 0.9745], ["O", 0.3911, 0.3123, 0.6331], ["O", 0.2593, 0.879, 0.4185], ["Al", 0.118, 0.8276, 0.4552], ["O", 0.5269, 0.7744, 0.7837], ["O", 0.6858, 0.9536, 0.8984], ["Al", 0.7914, 0.9505, 0.7587], ["O", 0.5792, 0.8958, 0.1506], ["O", 0.0479, 0.0318, 0.1511], ["O", 0.9023, 0.3111, 0.6178], ["O", 0.96, 0.9591, 0.8129], ["B", 0.1052, 0.4226, 0.7139], ["O", 0.4613, 0.0454, 0.6157], ["B", 0.899, 0.3643, 0.7221], ["B", 0.5459, 0.0085, 0.1543], ["O", 0.8284, 0.3633, 0.3536], ["O", 0.6482, 0.7501, 0.333], ["O", 0.3915, 0.2834, 0.1562], ["O", 0.9237, 0.6459, 0.4669]]}, "run_times": ["r²SCAN and HSE06 on the channel's crystal in our DFT code (8 atoms): 40 s on 16 vCPUs (AMD EPYC).", "melt, quench and vibrations of the glass with PET-MAD, 6 runs (125 atoms): 1,230 to 2,895 s each on 4 vCPUs (AMD EPYC, Intel Xeon).", "r²SCAN relaxation of the glass in our DFT code, 6 runs (125 atoms): 151 to 278 s each on 16 vCPUs (AMD EPYC).", "levels of the glass in our DFT code, once with HSE06 and twice with dielectric-dependent PBE0, 6 runs (125 atoms): 172 to 465 s each on 16 vCPUs (AMD EPYC, Intel Xeon).", "melt and quench of the insulator on the channel with PET-MAD, 10 runs (254 atoms): 1,267 to 2,051 s each on 16 vCPUs (AMD EPYC).", "r²SCAN relaxation of the stack in our DFT code, 10 runs (254 atoms): 159 to 677 s each on 16 vCPUs (AMD EPYC, Intel Xeon)."]}